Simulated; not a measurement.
{"formula": "PbIBr", "space_group": "Pnma", "property": "point defect", "of": {"defect": "interstitial I"}, "method": {"name": "r²SCAN+rVV10 supercell at one k-point, searched from several starting structures in PBEsol, corrected for its size, and set against HSE06's band edges", "program": "VASP 6.6.1, with our DFT code for the band edges and the permittivity, and pydefect 0.10.1 for the correction", "known_error": "This sort of defect wasn't checked systematically, but donors' levels deeper than 0.1 eV were 0.4 eV from measured ones on average, and anion vacancies' 0.6 eV; formation energies were 0.5 eV off for Schottky and Frenkel pairs, nearly all in halides, and a like calculation of neutral oxygen vacancies was 0.8 eV off."}, "notes": ["Charges from +3 to −1 were calculated, in a supercell of 48 atoms whose images lie 12.4 Å apart. There, at one mean-value k-point, away from Γ, VASP relaxed 22 defect structures with PBEsol, and then, with r²SCAN+rVV10, the best at each charge that the defect held. A relaxation stops, often at its first step in the second functional, once it is predicted to gain under 4 meV more in the first or 8 meV in the second, and that gain is counted. One that runs out of steps may have up to 50 meV left. The size correction (after Kumagai and Oba) uses a static permittivity of 22 to 60 by axis.", "Br₂ and I₂ are taken as no richer than at 1000 K and 1 bar, and all else is at 0 K.", "The remaining notes are on the crystal's structure and ground state.", "Without spin–orbit coupling, the gap in r²SCAN+rVV10 of a halide of Tl or Pb is typically about 10% too narrow.", "With spin–orbit coupling a gap in r²SCAN+rVV10 is usually too narrow, so it needn't be nearer the real one than the gap without."], "structure": {"cell": {"a": 8.664, "b": 4.443, "c": 10.485}, "sites": [["Pb", "4c", 0.1639, 0.25, 0.1546], ["I", "4c", 0.0004, 0.25, 0.6708], ["Br", "4c", 0.3428, 0.25, 0.4464]], "relaxed_in": "r²SCAN+rVV10", "starting_structure": "a calculated one from the Materials Project"}, "values": {"host_band_gap_eV": 3.26, "stable_charges": [3, 2, 1, -1], "further_charges_may_be_stable": true, "transition_levels": [{"charges": "+3/+2", "above_valence_band_eV": 0.09, "below_conduction_band_eV": 3.17}, {"charges": "+2/+1", "above_valence_band_eV": 0.37, "below_conduction_band_eV": 2.88}, {"charges": "+1/-1", "above_valence_band_eV": 1.96, "below_conduction_band_eV": 1.29}], "formation_energy_with_fermi_level_at_valence_band_top_eV": {"+3": 0.9, "+2": 0.99, "+1": 1.36, "0": 3.69, "-1": 5.29}, "formation_energy_with_fermi_level_in_mid_gap_eV": 2.99, "growth_for_these_energies": {"favours_the_defect": "most", "chemical_potentials_from_elements_at_0_K_eV": {"I": -1.06}, "in_equilibrium_with": ["I₂ gas at 1000 K and 1 bar"]}, "opposite_growth": {"chemical_potentials_from_elements_at_0_K_eV": {"I": -1.1}, "in_equilibrium_with": ["elemental Pb", "solid PbBr₂ from the Materials Project"], "adds_to_formation_energy_eV": 0.04}, "unpaired_electrons": {"+3": 0, "+2": 1, "+1": 0, "-1": 0}, "capture_of_a_carrier": {"charge_before": 0, "captures": "electron", "zero_phonon_line_eV": 1.66, "relaxation_energy_eV": 0.82, "mean_phonon_energy_meV": 13, "huang_rhys_factor": 60.9, "classical_barrier_to_nonradiative_capture_eV": 0.21, "emission_peak_if_radiative_eV": 0.83, "emission_width_at_300_K_eV": 0.49}}, "ground_state": {"method": "r²SCAN+rVV10", "program": "our DFT code", "energy_above_hull_meV_per_atom": 0, "magnetic_order": "none"}, "notes_on_the_results": {"notes": ["Aligned by the mean electrostatic potential, HSE06's valence-band top lies 0.30 eV below r²SCAN+rVV10's, and its conduction-band bottom 0.11 eV above r²SCAN+rVV10's, whose gap is 2.84 eV with the supercell's settings. These values leave out spin–orbit coupling, which narrows the ground state's gap by 0.75 eV. Unless it is said below, a deep level stays put while those edges move, so its depth changes by that edge's shift.", "The level (+1/−1) takes more than one electron at once (negative U), and there the charge 0 lies 0.36 eV higher.", "At a charge of −1, it has 3 Br at 3.22 to 3.73 Å, 5 Pb at 3.23 to 3.74 Å and 2 I at 3.27 to 3.48 Å, and one I atom has moved 1.3 Å away from it. At a charge of +1, it has 2 I at 2.81 to 2.86 Å, and 2 I atoms have moved 0.6 to 0.8 Å away from it. At a charge of +2, with one unpaired electron and 66% of the atoms' spin on three I, it has 2 I at 2.83 Å and 2 Br at 3.43 Å, and 2 I atoms have moved 0.7 to 0.8 Å away from it. At a charge of +3, it has 1 Br at 2.82 Å, 3 I at 2.84 to 2.97 Å and 1 Pb at 3.37 Å, and one Pb atom has moved 1.2 Å away from it.", "From its element at 0 K, whatever else that would form, it costs 1.06 eV less.", "At a charge of 0 the defect can capture an electron from the conduction-band bottom, which frees 1.66 eV. The atoms then move, by 14.0 amu^½ Å in mass-weighted distance, and give 0.82 eV to phonons, so the emission peaks at 0.83 eV. Of that relaxation, 0.19 eV is the correction for the cell's size, mostly for the ions' polarisation beyond it. The motion and its forces are only those within the cell. By the forces that set off that motion, the phonons' mean energy is 13 meV, and so the Huang–Rhys factor is 61. That makes the band 0.25 eV wide at half its height in the cold, and 0.49 eV at 300 K. The two states' parabolas cross 0.21 eV up, which is the classical barrier to capture without light. Any error in HSE06's gap passes into these energies. This capture is at the level (0/−1), 1.60 eV above the valence-band top and 1.66 eV below the conduction-band bottom. That isn't among the levels above, since the state at a charge of 0 misses being stable by 0.36 eV where it comes nearest. In that state, with one unpaired electron and 77% of the atoms' spin on two I, it has 2 I at 3.00 to 3.37 Å, 2 Pb at 3.17 Å and 2 Br at 3.33 to 3.38 Å, and one I atom has moved 1.4 Å away from it. Stiff modes rule the phonons' mean energy, so the Huang–Rhys factor is a lower bound. In our tests in GaN, this method's emission peaks were 0.15 to 0.9 eV too low.", "At a charge of +3 and −1 at least one starting structure didn't settle, or rearranged the whole cell, and is left out. That near the valence-band top, and at so high a charge, (+3/+2) may not lie in the gap at all, given the error of the correction for the cell's size. The search stops at a charge of +3, though the defect has more electrons to lose. So a level may be missing, and the formation energy too high where the Fermi level is low.", "The level (+3/+2) lies inside r²SCAN's own valence band, and would leave the gap if it moved with that edge to HSE06's. By this method, the last hole at a charge of +3 and +2 is bound hardly more deeply, if at all, than one that traps itself in the perfect crystal, which gains 0.27 eV with its self-interaction avoided. So it may belong or pass to the host, and those charges may not be stable. Each charge's spin was chosen at a k-point that splits degenerate levels, and in PBEsol unless another came close there, so a higher one may be the true one. Only its likeliest places were calculated, so a lower one may have been missed. Only the nearest neighbours are listed, so longer bonds may be left out. In such a compound of Pb, HSE06's gap may be too wide as well as too narrow, and the levels' depths err with it. The edges' error also passes into the formation energies of charged states, and of those with a shallow or localised carrier."]}, "run_times": {"this_property": ["Our DFT code, r²SCAN single point, 2 runs (12 atoms): 7 s (45 k-points) and 16 s (108 k-points) on 4 vCPUs (AMD EPYC).", "Our DFT code, r²SCAN single point with band energies, 3 runs (12 atoms): from 15 s (45 k-points, bands at 64 k-points) to 43 s (72 k-points, bands at 4 k-points) on 4 vCPUs, summing to 81 s.", "Our DFT code, r²SCAN single point with band energies (12 atoms, 45 k-points, bands at 27 k-points): 3 s on one H100 GPU.", "Our DFT code, HSE06 single point with band energies (12 atoms, 45 k-points, bands at 7 k-points): 3.0 min on 16 vCPUs (Intel Xeon).", "Our DFT code, r²SCAN DFPT Γ-point phonons, permittivity and Born charges with their ground state (12 atoms, 45 k-points, 84-point k-mesh for the density and further k-points of its own for the field's response): 6 s on one H100 GPU.", "Our DFT code, r²SCAN DFPT Γ-point phonons with their ground state (12 atoms, 96 k-points): 46 s on 16 vCPUs (AMD EPYC).", "pydefect, finite-size charge corrections, 26 runs: 2 to 3 s each on 4 vCPUs, summing to 64 s.", "Its runs, timed or not, include those on the perfect crystal, and any on an element, but not those behind its hull of competing phases."]}}